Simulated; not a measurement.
{"material": "amorphous Sb₅₂Ge₁₄S₃₄", "family": "selector and phase-change alloys", "design": {"base": "Sb", "second": "S", "second_percent": 34, "third": "Ge", "third_percent": 14, "fourth": null, "fourth_percent": 0}, "nominal_atomic_percent": {"Ge": 14.0, "S": 34.0, "Sb": 52.0}, "method": "One cell of this glass, which learned potentials quenched from the melt and DFT then relaxed. One cell's values scatter about the glass's. The melts were cooled under a load, which was chosen to bring six trial glasses near their measured densities. So fast a quench leaves more disorder than a real glass has, and the composition may really crystallise or unmix. The cells were relaxed in r²SCAN+rVV10 at one k-point, without spin, first by VASP and then more tightly by our DFT code, which moved this cell's atoms by up to 0.19 Å. The density, the neighbours, the spectrum and HSE06's levels are our DFT code's, of the cells as it left them. The moduli, the formation energy and any dielectric constant are VASP's, of the cells as VASP had left them. A cell counts as relaxed if no force is over 0.15 eV/Å. A learned potential proposes how the ions follow a strain or a field, and directions in which it slides are pinned. That can leave one cell's modulus a fifth too high. The moduli are Voigt's averages, an upper bound. Neighbours are counted within 0.4 Å of the sum of their covalent radii but not across four-membered rings, and their means are over the atoms. The mean bond length averages each kind of bond's median. The formation energy is from the elements' crystals and molecules, whose runs had their own cutoff and k-meshes, with no correction. The electrons' responses are plain r²SCAN's. The spectrum is our DFT code's, of independent electrons on a 2×2×2 mesh, with the empty bands raised by HSE06's shift. Tauc's line is fitted where α is 100,000 to 400,000 per cm. The index is at 1550 nm, from that spectrum alone. The index leaves out the defects' absorption, below the Tauc gap or under 0.25 eV in r²SCAN. A nearly gapless cell's index can be a fifth from the others'. In plain r²SCAN this cell's gap is 0.33 eV at Γ, but 0.03 eV on the spectrum's mesh, so a gap at Γ overstates its band gap.", "check_against_measurements": {"summary": "Against measurements on chalcogenide films and glasses, this method's mean error, and its root-mean-square error in a change, were: density 3% low and 4% (32 cases, and 1 with no value); Young's modulus 14% low and 20% (32 cases); index 7% high and 11% (18 cases); dielectric constant κ 4% high and 24% (8 cases, and 2 with no value); Tauc gap 22% low and 29% (27 cases). Over amorphous materials of all sorts, they were 1% high and 2% for 50 bond lengths, and 1% high and 13% for 53 coordination numbers. Between like materials the Tauc gap did no better than predicting no change. There were too few cases to judge dielectric constant κ. No formation energy or thermal conductivity was compared. The check didn't have our DFT code's relaxation, spectra and levels, so the errors with those are untested.", "properties": {"density": {"bar": "met", "least_change_taken_as_resolved": "10%"}, "Young's modulus": {"bar": "missed, with an error in a change of 20%, against a bar of 13% and 44% for predicting no change", "least_change_taken_as_resolved": "22%"}, "refractive index": {"bar": "missed, with an error in a change of 11%, against a bar of 3.5% and 22% for predicting no change", "least_change_taken_as_resolved": "13%"}, "mean bond length": {"bar": "missed, with an error in a change of 2.7% among films, against a bar of 2% and 22% for predicting no change", "least_change_taken_as_resolved": "4%"}, "mean coordination number": {"bar": "missed, with an error in a change of 13% (15% among films), against a bar of 10% and 69% for predicting no change", "least_change_taken_as_resolved": "17%"}}, "failed": {"Tauc gap, between like materials": "an error in a change of 29%, against a bar of 9% and 24% for predicting no change"}}, "atoms_in_the_cell": {"Ge": 14, "S": 34, "Sb": 52}, "density_g_per_cm3": 4.845, "youngs_modulus_gpa": null, "mean_coordination": 2.88, "mean_bond_length_angstrom": 2.628, "formation_energy_ev_per_atom": -0.047, "refractive_index": null, "tauc_gap_ev": 0.391, "bulk_modulus_gpa": null, "shear_modulus_gpa": null, "hse06_gap_between_levels_at_gamma_ev": 0.47, "failures": ["It gave no response to a field. As VASP had left it, its gap in r²SCAN is under 0.25 eV, which is too narrow for a finite field."], "structure_from_the_learned_potential": {"cubic_cell_side_angstrom": 14.167, "positions_angstrom": {"Ge": [[10.392, 1.084, 7.288], [0.728, 10.21, 7.47], [13.792, 0.917, 6.487], [13.84, 13.205, 11.728], [12.28, 1.683, 13.119], [8.188, 9.355, 4.116], [2.83, 5.151, 10.359], [5.071, 12.985, 5.256], [9.871, 7.665, 4.481], [2.028, 9.214, 0.322], [6.091, 2.957, 2.144], [12.114, 5.052, 11.85], [2.55, 3.251, 2.046], [1.79, 12.237, 6.444]], "S": [[3.936, 8.702, 1.326], [11.89, 0.638, 0.869], [11.532, 10.245, 6.643], [2.476, 5.077, 0.728], [2.846, 3.883, 4.146], [3.994, 0.637, 4.575], [10.965, 3.578, 13.164], [4.24, 1.998, 1.213], [11.38, 4.575, 9.789], [8.932, 2.553, 8.115], [5.324, 6.554, 3.487], [12.742, 13.258, 5.756], [3.638, 0.11, 12.653], [7.226, 3.663, 0.319], [1.592, 12.114, 4.083], [0.163, 4.537, 12.04], [12.412, 1.707, 8.061], [1.099, 1.554, 1.901], [2.65, 8.98, 4.796], [12.81, 4.146, 1.873], [2.259, 11.337, 13.957], [0.446, 11.328, 10.878], [5.123, 11.769, 3.395], [0.724, 0.844, 10.741], [10.009, 1.079, 5.064], [1.532, 0.114, 7.379], [0.422, 8.549, 1.696], [7.071, 13.484, 6.041], [7.412, 1.185, 2.668], [10.094, 13.225, 8.144], [1.696, 7.794, 12.775], [0.181, 2.581, 5.199], [1.833, 3.495, 9.155], [4.005, 11.907, 6.894]], "Sb": [[5.758, 12.592, 14.007], [7.318, 6.103, 6.764], [8.791, 5.241, 4.415], [9.267, 11.791, 3.477], [12.313, 10.773, 0.097], [7.624, 0.273, 12.698], [0.825, 6.103, 6.931], [3.14, 13.452, 10.467], [5.255, 4.307, 4.428], [12.866, 10.992, 9.008], [7.659, 9.695, 8.394], [5.725, 2.112, 11.334], [9.486, 11.465, 6.488], [7.248, 4.505, 10.718], [6.055, 5.468, 13.23], [13.531, 13.09, 3.453], [3.459, 13.429, 2.582], [12.04, 7.69, 12.593], [8.081, 10.86, 0.656], [3.508, 7.24, 6.882], [12.338, 8.214, 9.755], [10.238, 12.541, 13.269], [7.182, 8.424, 1.841], [4.982, 5.522, 8.815], [9.22, 7.239, 8.661], [3.768, 3.14, 7.692], [11.203, 4.493, 5.775], [9.154, 6.336, 1.281], [0.945, 7.117, 9.624], [9.736, 2.872, 10.523], [8.027, 9.258, 12.368], [7.515, 12.808, 10.26], [0.764, 2.193, 12.846], [0.221, 8.542, 5.454], [11.429, 0.024, 11.2], [5.147, 0.835, 8.922], [9.311, 6.756, 12.58], [5.241, 11.463, 11.364], [11.908, 10.687, 2.967], [2.91, 7.219, 3.017], [0.204, 12.787, 0.217], [11.337, 7.319, 6.637], [7.593, 1.578, 5.083], [3.721, 3.822, 12.576], [13.023, 1.926, 2.996], [2.767, 9.215, 8.895], [6.31, 8.707, 6.003], [13.012, 5.627, 3.814], [11.447, 7.634, 2.377], [9.721, 10.965, 10.894], [0.245, 6.396, 0.087], [5.855, 8.708, 10.581]]}}, "structure_relaxed_by_dft": {"cubic_cell_side_angstrom": 14.248, "positions_angstrom": {"Ge": [[10.447, 1.062, 7.344], [0.81, 10.33, 7.531], [13.826, 0.872, 6.564], [13.849, 13.247, 11.838], [12.348, 1.661, 13.236], [8.182, 9.473, 4.133], [2.766, 5.082, 10.634], [5.079, 13.083, 5.3], [9.862, 7.755, 4.5], [2.062, 9.277, 0.328], [6.126, 2.952, 2.176], [12.222, 5.011, 11.94], [2.552, 3.331, 1.986], [1.793, 12.382, 6.516]], "S": [[3.99, 8.724, 1.292], [12.048, 0.617, 0.895], [11.695, 10.207, 6.606], [2.646, 5.13, 0.607], [2.809, 3.985, 4.09], [4.033, 0.7, 4.699], [11.143, 3.625, 13.367], [4.255, 1.968, 1.328], [11.462, 4.542, 9.889], [8.977, 2.504, 8.224], [5.357, 6.62, 3.607], [12.797, 13.308, 5.803], [3.499, 0.072, 12.704], [7.334, 3.514, 0.36], [1.542, 12.337, 4.145], [0.189, 4.454, 12.034], [12.438, 1.825, 8.039], [1.076, 1.646, 1.85], [2.67, 9.155, 4.647], [13.614, 4.435, 2.045], [2.236, 11.431, 14.203], [0.334, 11.313, 11.082], [5.07, 11.939, 3.396], [0.645, 0.806, 10.737], [10.006, 1.091, 5.141], [1.496, 0.146, 7.496], [0.477, 8.456, 1.674], [7.141, 13.43, 6.023], [7.47, 1.198, 2.742], [10.304, 13.244, 8.128], [1.799, 7.895, 12.822], [0.301, 2.462, 5.242], [1.832, 3.482, 9.249], [4.013, 12.03, 6.96]], "Sb": [[5.666, 12.591, 13.899], [7.16, 6.144, 6.676], [8.701, 5.357, 4.327], [9.48, 11.861, 3.586], [12.431, 10.782, 0.17], [7.691, 0.174, 12.81], [0.757, 6.303, 6.938], [3.039, 13.589, 10.47], [5.22, 4.319, 4.431], [12.959, 10.945, 9.097], [7.698, 9.652, 8.482], [5.874, 1.949, 11.341], [9.639, 11.416, 6.504], [7.281, 4.341, 10.701], [6.155, 5.246, 13.239], [13.559, 13.325, 3.458], [3.348, 13.603, 2.7], [12.158, 7.672, 12.642], [7.984, 10.823, 0.603], [3.516, 7.228, 6.971], [12.45, 8.165, 9.767], [10.332, 12.554, 13.492], [7.146, 8.403, 1.87], [4.867, 5.686, 9.026], [9.082, 7.077, 8.626], [3.76, 3.28, 7.78], [11.165, 4.532, 5.526], [9.157, 6.304, 1.193], [0.924, 7.165, 9.662], [9.798, 2.833, 10.588], [8.013, 9.356, 12.424], [7.8, 12.957, 10.274], [0.773, 2.152, 12.82], [0.326, 8.785, 5.426], [11.419, 14.222, 11.362], [5.054, 0.907, 8.885], [9.391, 6.875, 12.577], [5.378, 11.69, 11.173], [12.109, 10.769, 3.049], [2.945, 7.292, 3.025], [0.12, 12.891, 0.279], [11.273, 7.256, 6.715], [7.573, 1.501, 5.171], [3.898, 3.549, 12.644], [13.179, 2.156, 3.114], [2.788, 9.207, 8.94], [6.275, 8.844, 6.041], [12.981, 6.018, 3.794], [11.317, 7.796, 2.274], [9.824, 11.047, 11.057], [0.425, 6.403, 0.078], [5.748, 8.887, 10.562]]}}, "structure_as_vasp_had_left_it": {"cubic_cell_side_angstrom": 14.243, "positions_angstrom": {"Ge": [[10.445, 1.055, 7.353], [0.799, 10.338, 7.547], [13.821, 0.873, 6.545], [13.806, 13.239, 11.808], [12.359, 1.643, 13.194], [8.172, 9.424, 4.124], [2.726, 5.054, 10.61], [5.069, 13.095, 5.301], [9.874, 7.736, 4.509], [2.087, 9.329, 0.321], [6.146, 2.992, 2.156], [12.225, 5.008, 11.956], [2.567, 3.365, 1.981], [1.786, 12.373, 6.493]], "S": [[4.001, 8.8, 1.335], [12.068, 0.57, 0.859], [11.633, 10.175, 6.632], [2.686, 5.175, 0.612], [2.814, 4.025, 4.09], [4.023, 0.71, 4.671], [11.145, 3.598, 13.369], [4.273, 2.0, 1.318], [11.456, 4.552, 9.897], [8.976, 2.507, 8.223], [5.367, 6.655, 3.588], [12.783, 13.305, 5.78], [3.446, 0.125, 12.693], [7.337, 3.551, 0.319], [1.539, 12.335, 4.11], [0.196, 4.432, 12.055], [12.443, 1.838, 8.024], [1.097, 1.668, 1.819], [2.649, 9.149, 4.686], [13.65, 4.463, 2.027], [2.242, 11.476, 14.161], [0.304, 11.281, 11.099], [5.072, 11.927, 3.406], [0.619, 0.787, 10.677], [10.006, 1.067, 5.146], [1.504, 0.151, 7.468], [0.49, 8.488, 1.656], [7.13, 13.464, 6.028], [7.491, 1.233, 2.723], [10.322, 13.239, 8.177], [1.864, 7.917, 12.817], [0.308, 2.466, 5.216], [1.797, 3.467, 9.22], [4.006, 12.024, 6.956]], "Sb": [[5.786, 12.502, 13.992], [7.17, 6.096, 6.691], [8.714, 5.333, 4.323], [9.415, 11.829, 3.563], [12.437, 10.77, 0.148], [7.705, 0.15, 12.811], [0.754, 6.283, 6.981], [2.979, 13.579, 10.487], [5.233, 4.349, 4.423], [12.929, 10.925, 9.119], [7.666, 9.644, 8.463], [5.823, 1.908, 11.374], [9.605, 11.432, 6.546], [7.245, 4.29, 10.657], [6.161, 5.285, 13.184], [13.553, 13.333, 3.425], [3.361, 13.589, 2.668], [12.156, 7.673, 12.667], [8.128, 10.869, 0.711], [3.513, 7.231, 6.96], [12.438, 8.136, 9.791], [10.332, 12.527, 13.44], [7.175, 8.375, 1.823], [4.854, 5.705, 9.051], [9.071, 7.079, 8.647], [3.756, 3.279, 7.779], [11.192, 4.507, 5.519], [9.189, 6.266, 1.191], [0.943, 7.173, 9.704], [9.8, 2.828, 10.59], [7.942, 9.333, 12.496], [7.738, 12.909, 10.276], [0.818, 2.096, 12.787], [0.3, 8.762, 5.462], [11.38, 14.234, 11.303], [5.008, 0.885, 8.895], [9.386, 6.874, 12.559], [5.332, 11.647, 11.248], [12.077, 10.773, 3.029], [2.942, 7.318, 3.015], [0.089, 12.936, 0.273], [11.273, 7.234, 6.733], [7.579, 1.532, 5.158], [3.87, 3.571, 12.668], [13.195, 2.165, 3.088], [2.801, 9.218, 8.95], [6.258, 8.787, 6.022], [13.016, 6.022, 3.798], [11.335, 7.794, 2.281], [9.759, 10.973, 11.04], [0.456, 6.433, 0.067], [5.727, 8.847, 10.537]]}}, "notes_on_the_results": {"why_null": "Values of refractive_index that aren't known to be sound are left out. Values of youngs_modulus_gpa, bulk_modulus_gpa and shear_modulus_gpa that aren't known to be sound are left out."}, "run_times": ["melt and quench on a learned NEP in LAMMPS, and an anneal on PET-MAD-S 1.6, 6 runs (100 atoms): 1,164 to 1,239 s each on 4 vCPUs (AMD EPYC).", "r²SCAN+rVV10 relaxation in our DFT code, 6 runs (100 atoms): 45 to 89 s each on 8 vCPUs (AMD EPYC).", "r²SCAN optical spectrum and HSE06 levels in our DFT code, 6 runs (100 atoms): 93 to 144 s each on 16 vCPUs (AMD EPYC, Intel Xeon)."]}